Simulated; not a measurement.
{"material": "amorphous C₅₄H₄₆ at 1.783 g/cm³", "nominal_atomic_percent": {"C": 54.0, "H": 46.0}, "how_its_cells_were_made": "Learned potentials (NEPs) cooled 6 melts of about 148 atoms (starting temperature 4000 K) at 8.8 to 35 K/ps, at the stated density. Of several coolings of each, the amorphous one of lowest energy was annealed by the learned potential PET-MAD. The amorphous ones were 6 from NEP89. VASP, in r²SCAN+rVV10 without spin, then relaxed each glass's atoms at 0 K. Springs hindered gas molecules from forming while it was hot. The density is an input. So fast a quench leaves far more dangling bonds than a real film has, and the composition may really crystallise or unmix.", "remarks": ["Some of these results are doubtful; see the notes after them."], "cell": "Number 2 of 6. One cell's values scatter about the glass's.", "atoms_in_the_cell": {"C": 80, "H": 68}, "structure": {"method": "A learned potential's quench, last relaxed in r²SCAN+rVV10 by our DFT code.", "cubic_cell_side_angstrom": 9.86, "positions_angstrom": {"C": [[5.18, 7.53, 3.53], [7.65, 4.93, 5.86], [6.56, 2.51, 8.08], [3.36, 5.3, 5.95], [1.45, 0.35, 5.31], [8.49, 1.21, 8.54], [7.15, 8.79, 1.69], [2.75, 2.85, 6.74], [9.12, 7.29, 6.2], [5.32, 2.33, 7.52], [6.85, 3.88, 5.49], [4.69, 8.18, 9.72], [6.27, 3.44, 2.51], [7.78, 2.04, 7.59], [2.85, 0.56, 5.48], [9.06, 9.68, 6.67], [5.5, 1.46, 1.2], [7.34, 2.58, 5.24], [2.9, 9.48, 8.79], [7.38, 7.76, 2.74], [4.77, 3.36, 4.41], [9.14, 4.9, 5.67], [9.68, 8.57, 6.09], [7.75, 3.33, 2.41], [3.49, 4.22, 6.99], [9.55, 7.07, 1.39], [9.84, 4.35, 6.9], [9.42, 8.88, 8.96], [3.04, 8.15, 4.37], [3.86, 9.43, 0.14], [3.26, 6.52, 2.42], [8.88, 9.8, 8.07], [8.75, 7.12, 2.64], [7.06, 6.02, 6.54], [7.83, 7.11, 6.8], [4.75, 4.86, 6.33], [3.48, 1.63, 6.16], [3.31, 1.7, 2.56], [9.12, 1.0, 5.93], [0.67, 8.21, 1.21], [2.82, 4.79, 4.71], [4.62, 0.89, 0.11], [5.34, 2.94, 1.42], [5.72, 0.75, 5.57], [1.01, 4.61, 3.18], [2.02, 2.48, 8.03], [5.58, 2.47, 3.55], [9.82, 9.25, 0.36], [5.03, 9.47, 4.94], [4.59, 3.92, 0.56], [3.65, 7.24, 9.11], [1.65, 5.29, 4.2], [8.13, 1.98, 6.25], [0.44, 1.29, 5.25], [9.73, 6.28, 5.49], [0.31, 1.31, 2.0], [6.52, 1.67, 4.43], [6.23, 6.76, 2.8], [4.86, 1.58, 6.42], [4.76, 1.9, 2.41], [1.51, 3.43, 2.68], [5.79, 8.53, 4.27], [1.7, 7.78, 4.79], [7.25, 8.42, 4.1], [9.56, 0.71, 0.78], [5.43, 4.05, 5.36], [3.65, 9.31, 4.98], [2.9, 8.1, 8.12], [3.42, 3.67, 4.1], [8.81, 1.55, 9.83], [0.99, 8.84, 5.38], [9.46, 6.11, 0.45], [0.8, 5.67, 9.54], [5.65, 5.84, 7.08], [2.72, 2.94, 3.14], [8.16, 5.48, 0.06], [0.82, 2.7, 1.6], [3.82, 7.36, 3.5], [1.08, 6.5, 4.81], [5.83, 8.45, 8.77]], "H": [[9.36, 4.26, 4.82], [6.55, 2.81, 9.12], [1.7, 5.8, 0.28], [8.24, 3.61, 3.34], [9.29, 4.66, 7.78], [3.05, 6.28, 6.28], [0.11, 5.01, 2.74], [5.77, 5.5, 8.12], [0.96, 6.11, 8.56], [1.13, 0.7, 2.36], [5.91, 6.35, 1.85], [2.87, 1.5, 1.59], [7.37, 8.41, 0.7], [2.96, 6.95, 0.03], [0.99, 4.73, 6.96], [5.48, 8.68, 7.76], [5.1, 7.77, 0.77], [8.65, 6.11, 3.05], [1.55, 7.9, 0.65], [3.42, 8.16, 7.16], [6.12, 9.13, 1.75], [7.09, 0.95, 3.86], [1.0, 8.62, 2.16], [0.01, 3.32, 1.25], [3.55, 3.64, 0.39], [4.06, 6.31, 8.72], [1.47, 3.33, 8.42], [5.16, 6.8, 7.11], [3.34, 4.57, 8.0], [0.71, 4.6, 9.38], [3.75, 6.84, 1.52], [7.87, 9.31, 4.2], [8.14, 3.98, 1.64], [1.9, 7.73, 7.9], [5.06, 4.07, 9.45], [2.19, 6.65, 2.3], [3.27, 0.34, 8.08], [6.46, 7.58, 8.73], [6.5, 1.08, 1.28], [6.45, 9.28, 9.09], [9.67, 7.89, 8.6], [1.31, 1.67, 7.87], [5.21, 0.87, 9.06], [2.7, 2.16, 8.81], [7.37, 5.63, 0.8], [3.46, 5.46, 2.53], [8.54, 2.53, 0.29], [8.23, 4.43, 9.65], [5.98, 4.45, 2.76], [4.54, 2.71, 8.13], [1.97, 3.09, 6.02], [6.55, 5.93, 3.45], [9.39, 7.65, 3.34], [3.87, 1.65, 9.79], [3.31, 9.29, 1.08], [8.03, 2.31, 2.19], [0.6, 2.3, 4.88], [3.09, 0.82, 3.17], [9.86, 3.27, 6.89], [7.84, 6.0, 9.01], [1.9, 9.8, 9.08], [1.48, 2.57, 0.74], [6.57, 0.36, 6.14], [9.48, 1.38, 2.84], [7.6, 7.71, 4.84], [7.8, 9.64, 1.87], [7.42, 7.97, 7.3], [4.57, 4.89, 1.05]]}}, "density": {"method": "It's an input.", "g_per_cm3": 1.78}, "pressure": {"method": "The static pressure at that density, in r²SCAN+rVV10 by our DFT code.", "known_error": "It was within 1.5 GPa of VASP's in 19 films. It depends on the quench, and isn't a prediction of a deposited film's stress.", "gpa": 8.8}, "thermal_conductivity": {"method": "Calculated by the harmonic theory of Allen and Feldman, in r²SCAN+rVV10 without spin, by our plane-wave PAW DFT code. That relaxed the cell's atoms again at its volume, to 0.003 eV/Å, and found its force constants by perturbation theory, at 500 eV and the k-point (¼, ¼, ¼). They were interpolated to 4×4×4 wavevectors. The long-ranged forces of the Born charges are left out in this cell, and the levels there are smeared by 0.05 eV. A mode's diffusivity sums its couplings to the others by the heat flux, and we gave that sum's delta function a Gaussian's standard deviation of 2.5 meV, which is four spacings of the lower half of the modes. The modes have Bose–Einstein statistics, and the structure is frozen at every temperature. Anharmonicity, the long free paths of sound waves, any electrons' heat and a film's interfaces are left out.", "known_error": "It failed its check, and can read far too low. For 17 films of silicon nitride, silicon and carbon at room temperature, it gave a median 0.7 of the measured value, and 0.4 to 1.0 for eight in ten. It told them apart no better than one constant does. Hydrogenated silicon came out at a third of the measured value, and a bulk diamond-like carbon at under a tenth. Three carbon films read 0.8 to 1.5 at room temperature, and 0.4 to 0.9 at 100 K.", "at_300_k_w_per_m_k": 0.898, "along_x_y_and_z_at_300_k_w_per_m_k": [1.07, 0.913, 0.711], "by_temperature_w_per_m_k": {"100 K": 0.33, "150 K": 0.51, "200 K": 0.663, "250 K": 0.791, "300 K": 0.898, "400 K": 1.06, "500 K": 1.18, "600 K": 1.26}, "notes_on_the_results": {"cautions": ["Its response to a field was very uneven, or off by over 10% by the program's estimate, so it was run again without the field."]}}, "notes_on_the_results": {"remarks": ["The cells together hold free molecules, which a real film might lose: 1 C2H6."]}, "run_times": ["r²SCAN+rVV10 relaxation, perturbation theory with a field and Allen–Feldman sums in our DFT code (148 atoms): 756 s on 16 vCPUs (AMD EPYC).", "r²SCAN+rVV10 relaxation, perturbation theory and Allen–Feldman sums in our DFT code (148 atoms): 656 s on 16 vCPUs (AMD EPYC)."]}